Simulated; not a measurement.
{"formula": "HoP5", "space_group": "P2_1/m", "property": "elastic stiffness", "method": {"name": "r²SCAN, from the stresses under strains of about 1% with the atoms relaxed, at 0 K", "program": "our DFT code", "known_error": "In our tests of r²SCAN on semiconductors and insulators without moments, the bulk modulus was typically 6% from the measured one (167 crystals), and the shear modulus 4%, mostly too high (57)."}, "notes": ["The constants are the independent ones, in Voigt's notation, with x along a and y in the plane of a and b.", "The first three moduli are a polycrystal's, as Hill's means of Reuss's and Voigt's bounds, and they give the sound speeds and the Debye temperature. The hydrostatic bulk modulus is a single crystal's, in the limit of zero pressure. The minimum conductivity is Cahill's estimate of what vibrations alone would carry in the same solid fully disordered, at high temperature, and isn't the crystal's.", "An elastically stable crystal can still have unstable vibrations.", "With 4f held in the core, any softening from those electrons' order or their response to a strain is left out. In our tests on 19 such crystals of trivalent lanthanides, eight of them elements, the bulk modulus was typically 4% from the measured one.", "The remaining notes are on the crystal's structure and ground state.", "Ho is calculated as trivalent, with its 4f electrons held in the core, so their moment and levels are left out. Its PAW file is pslibrary's, regenerated with an added f projector that was set by agreement with VASP."], "caution": "The crystal's structure or ground state is in some doubt; see the notes after the results.", "values": {"bulk_modulus_GPa": 72.0, "shear_modulus_GPa": 48.0, "young_modulus_GPa": 118, "poisson_ratio": 0.23, "elastically_stable": true, "elastic_constants_GPa": {"C11": 119, "C12": 38.3, "C13": 34.4, "C22": 181, "C23": 36.4, "C33": 152, "C44": 41.4, "C55": 45.9, "C66": 45.7, "C15": -16.2, "C25": 1.0, "C35": -14.1, "C46": -5.8}, "density_g_per_cm3": 4.39, "hydrostatic_bulk_modulus_GPa": 69.5, "bulk_modulus_bounds_GPa": [69.5, 74.4], "shear_modulus_bounds_GPa": [46.6, 49.4], "universal_anisotropy_index": 0.38, "bulk_over_shear_modulus": 1.5, "young_moduli_along_x_y_z_GPa": [102, 162, 135], "linear_compressibilities_along_x_y_z_per_TPa": [6.5, 3.19, 4.7], "longitudinal_sound_speed_km_per_s": 5.57, "transverse_sound_speed_km_per_s": 3.31, "mean_sound_speed_km_per_s": 3.66, "debye_temperature_K": 401, "minimum_lattice_thermal_conductivity_W_per_m_K": 0.91}, "structure": {"cell": {"a": 4.945, "b": 9.382, "c": 5.342, "beta": 102.37}, "sites": [["Ho", "2e", 0.0028, 0.25, 0.3474], ["P", "2e", 0.278, 0.25, 0.893], ["P", "4f", 0.2866, 0.5289, 0.4037], ["P", "4f", 0.3842, 0.5924, 0.0445]], "relaxed_in": "r²SCAN", "starting_structure": "a calculated one from the Materials Project"}, "ground_state": {"method": "r²SCAN", "program": "our DFT code", "energy_above_hull_meV_per_atom": 0, "magnetic_order_without_4f_moments": "none"}, "notes_on_the_results": {"notes": ["The remaining notes are on the crystal's structure and ground state.", "In r²SCAN, a gap as narrow as this crystal's is often half the real one, or less."]}, "run_times": {"this_property": ["Our DFT code, r²SCAN relaxation in a fixed cell for the elastic constants, 8 runs (12 atoms, 1,456 k-points): from 1.7 min (5 steps) to 3.5 min (6 steps) on 16 vCPUs (AMD EPYC), summing to 21 min."]}}